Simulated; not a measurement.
{"formula": "Sr2TmSbO6", "space_group": "P2_1/c", "property": "orbital make-up of the electronic states", "method": {"name": "r²SCAN, with Löwdin's projections of the states", "program": "our DFT code", "known_error": "In our tests on 61 crystals, our DFT code and VASP agreed within 0.05 eV on a centre and 1 point on a share nine times in ten, but another choice of orbitals often changes a share by 10 to 60% of itself, and typically moves a centre by 0.1 eV, or by 0.3 for an early metal's d and 0.7 for a metal's p."}, "notes": ["Our DFT code projects the states on free atoms' orbitals, made orthogonal by Löwdin's method, and our own script averages over energy, so counts and shares are approximate.", "A shell's centre is the mean energy of the middle 80% of its filled states, over all its element's atoms, and its marks are the means around their 10% and 90% points. Its count includes its share of the bonds, so a formally empty shell has one too.", "What a shell has below the lowest energy that is counted, as in the 2s bands of N, O and F, is left out, so its count can be short.", "Energies are from the valence-band top, and states are counted down to −12 eV, or −17 for Sb 5s. A shell may have gaps between its marks, so its centre is a mean and needn't be a level. Weight in a distant band can pull a mark far out, and the centre too.", "The shares of the highest filled and the lowest empty state are means over any states that are degenerate with them. Those within 0.3 eV can differ, since a flatter band nearby can outweigh that state.", "The empty d shell of Sr is projected on for the shares, and not for the counts.", "The d shells of Sr and Tm are wide enough to take in part of the neighbours' states, so their weight in the filled states can be too high.", "These states are calculated without spin–orbit coupling, which would split Sb 5p.", "The remaining notes are on the crystal's structure and ground state.", "Tm is calculated as trivalent, with its 4f electrons held in the core, so their moment and levels are left out. Its PAW file is pslibrary's, regenerated with an added f projector that was set by agreement with VASP.", "Tm's empty 4f level may really lie below the conduction band, and narrow the gap.", "The gap in r²SCAN is usually too narrow, unless a real 4f level lies inside it.", "The ground state's values with spin–orbit coupling are our DFT code's without it, plus the changes that VASP finds in r²SCAN, since our DFT code can't add it with our PAW files that hold 4f electrons in the core."], "caution": "Some of these results are doubtful; see the notes after them.", "values": {"filled_shells": {"Tm 5d": {"electrons_per_atom": 1.3, "centre_eV": -2.24, "lower_mark_eV": -4.4, "upper_mark_eV": -1.0}, "Sb 5s": {"electrons_per_atom": 0.7, "centre_eV": -7.11, "lower_mark_eV": -7.6, "upper_mark_eV": -6.9}, "Sb 5p": {"electrons_per_atom": 1.1, "centre_eV": -3.92, "lower_mark_eV": -4.3, "upper_mark_eV": -3.3}, "O 2p": {"electrons_per_atom": 5.1, "centre_eV": -1.55, "lower_mark_eV": -4.1, "upper_mark_eV": -0.3}}, "shares_within_0.3_eV_of_the_valence_band_top_percent": {"O 2p": 95, "Sr 4d": 2, "the rest": 2}, "shares_within_0.3_eV_of_the_conduction_band_bottom_percent": {"Sb 5s": 21, "O 2p": 20, "Sr 4d": 1, "the rest": 58}, "shares_of_the_highest_filled_state_percent": {"O 2p": 95, "Sr 4d": 2, "Tm 5d": 1, "the rest": 1}, "shares_of_the_lowest_empty_state_percent": {"Sb 5s": 19, "O 2p": 17, "the rest": 64}}, "structure": {"cell": {"a": 5.784, "b": 5.813, "c": 10.011, "beta": 125.12}, "sites": [["Sr", "4e", 0.2569, 0.0285, 0.7505], ["Tm", "2a", 0, 0, 0], ["Sb", "2d", 0.5, 0, 0.5], ["O", "4e", 0.1926, 0.016, 0.2626], ["O", "4e", 0.2664, 0.7059, 0.0363], ["O", "4e", 0.3343, 0.2286, 0.0377]], "relaxed_in": "r²SCAN", "starting_structure": "a calculated one from the Open Quantum Materials Database"}, "ground_state": {"method": "r²SCAN", "program": "our DFT code", "energy_above_hull_meV_per_atom": 0, "magnetic_order_without_4f_moments": "none"}, "notes_on_the_results": {"notes": ["The rest of the states lies in shells that aren't named, such as most elements' outer s, or in no orbital, as between the atoms. At the conduction-band bottom it is so large that the named shells are a poor description. Most metals' empty p shells aren't projected on, so their neighbours' counts and shares take in part of that weight.", "The remaining notes are on the crystal's structure and ground state.", "Learned potentials relaxed some other structures of this formula and put them higher, and DFT didn't calculate them, so one may still be lower."]}, "run_times": {"this_property": ["Our DFT code, r²SCAN single point with density of states, 2 runs (20 atoms, 75 k-points, 700-point k-mesh for the density of states): 38 to 44 s each on 16 vCPUs (AMD EPYC).", "Of these, the runs added for the analysis of the shells (methods run: r²SCAN) used 12 vCPU-minutes.", "Of these, the runs added for the analysis of the band edges (methods run: r²SCAN) used 10 vCPU-minutes.", "A calculation may also rest on runs that weren't added for it."]}}